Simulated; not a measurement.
{"formula": "Sr2Sb3", "space_group": "P2_1/c", "property": "band gap", "method": {"name": "HSE06, without phonons or spin–orbit coupling, but for the values that name the coupling", "program": "dft"}, "notes": ["HSE06's band edges were sought on its k-mesh, at points where the ground state's bands lie at or near their edges, and where its own levels pointed to a narrower gap. So a place that symmetry doesn't fix is usually taken from those bands, and is only rough.", "The change that spin–orbit coupling makes to the gap is from HSE06 made self-consistent with it.", "Coordinates of k are in the reciprocal axes of the conventional cell."], "values": {"band_gap_eV": 0.46, "gap_type": "indirect", "valence_top_at": "near k = (0.31, 0, −0.01)", "conduction_bottom_at": "near k = (0.23, 0.08, −0.47)", "least_direct_gap_eV": 0.65, "least_direct_gap_at": "near k = (0.29, 0.01, −0.03)", "band_gap_with_spin_orbit_eV": 0.44, "least_direct_gap_with_spin_orbit_eV": 0.63}, "structure": {"cell": {"a": 6.687, "b": 12.99, "c": 15.247, "beta": 90.2}, "sites": [["Sr", "4e", 0.0084, 0.2223, 0.2434], ["Sr", "4e", 0.2466, 0.1266, 0.9949], ["Sr", "4e", 0.2535, 0.6239, 0.0047], ["Sr", "4e", 0.4894, 0.529, 0.2465], ["Sb", "4e", 0.0289, 0.0296, 0.6635], ["Sb", "4e", 0.0902, 0.546, 0.6548], ["Sb", "4e", 0.2346, 0.116, 0.423], ["Sb", "4e", 0.2642, 0.6326, 0.4274], ["Sb", "4e", 0.4194, 0.7041, 0.659], ["Sb", "4e", 0.4671, 0.2219, 0.6586]], "relaxed_in": "r²SCAN+rVV10", "starting_structure": "a calculated one from the Materials Project"}, "ground_state": {"method": "r²SCAN+rVV10", "program": "dft", "energy_above_hull_meV_per_atom": 0, "band_gap_eV": 0.32, "band_gap_with_spin_orbit_eV": 0.31, "magnetic_order": "none"}, "notes_on_the_results": {"notes": ["At their nearest, the two edges' k-points lie 0.21 Å⁻¹ apart.", "The remaining notes are on the crystal's structure and ground state.", "An estimate puts this formula's other structure higher. It rests on a stored DFT result in the DFT code's r²SCAN, shifted by a fit to the scale of the DFT code's r²SCAN+rVV10. Only the shift depends on a structure that a learned potential relaxed."], "on_the_method": {"known_error": "In our tests on 27 semiconductors to which it gave under 1 eV, HSE06 missed the measured gap by 0.2 eV on average."}}, "run_times": {"this_property": ["HSE06 single point with band energies, 2 runs (40 atoms, 4 k-points): 91 s (bands at 3 k-points) and 4.2 min (bands at 12 k-points) on 32 vCPUs (AMD EPYC).", "HSE06+SOC single point with band energies (40 atoms, 4 k-points, bands at 3 k-points): 17 min on 16 vCPUs (AMD EPYC).", "Together these used 7.5 vCPU-hours."]}}